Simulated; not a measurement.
{"formula": "SrGeO2S", "space_group": "Cmcm", "property": "band gap", "method": {"name": "HSE06, without phonons or spin–orbit coupling, but for the values that name the coupling", "program": "dft", "known_error": "In our tests on crystals other than halides to which it gave 4 to 6 eV, HSE06 missed 14 measured band gaps by 0.4 eV on average, nearly always too narrow, and 28 edges of absorption by as much, either way."}, "notes": ["Coordinates of k are in the reciprocal axes of the conventional cell."], "values": {"band_gap_eV": 4.21, "gap_type": "direct", "valence_top_at": "Γ", "conduction_bottom_at": "Γ", "least_direct_gap_eV": 4.21, "band_gap_with_spin_orbit_eV": 4.2}, "structure": {"cell": {"a": 5.899, "b": 11.498, "c": 5.277}, "sites": [["Sr", "4c", 0, 0.1374, 0.25], ["Ge", "4c", 0, 0.5385, 0.25], ["O", "8e", 0.2892, 0, 0], ["S", "4c", 0, 0.7307, 0.25]], "relaxed_in": "r²SCAN", "starting_structure": "a calculated one from the Alexandria database"}, "ground_state": {"method": "r²SCAN", "program": "dft", "energy_above_hull_meV_per_atom": 82, "band_gap_eV": 3.43, "magnetic_order": "none"}, "notes_on_the_results": {"notes": ["The valence bands are as high at the zone-boundary point k = (0, 1, 0), to within 0.01 eV.", "The gap with spin–orbit coupling is HSE06's, less the 0.01 eV that the coupling takes from the gap in r²SCAN on this structure."]}, "run_times": {"this_property": ["HSE06 single point with band energies (10 atoms, 36 k-points, bands at 1 k-point): 9 s on 16 vCPUs (AMD EPYC).", "r²SCAN+SOC single point with band energies (10 atoms, 48 k-points, with a search for the band edges over many further k-points): 11 s on 16 vCPUs (AMD EPYC).", "Together these used 5.3 vCPU-minutes.", "Of these, the runs added for a study of the band edges with spin–orbit coupling (methods run: r²SCAN+SOC) used 2.9 vCPU-minutes.", "A calculation may also rest on runs that weren't added for it."]}}